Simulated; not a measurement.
{"formula": "Zr5Bi3P", "space_group": "P6_3/mcm", "property": "electric field gradients and quadrupole couplings", "method": {"name": "r²SCAN", "program": "dft", "known_error": "In our tests on 74 crystals, 83 quadrupole couplings of various elements lay typically 10% from the measured ones, and within 25% four times in five, though small ones can be far off."}, "notes": ["The gradients are for atoms at rest. Vzz is the tensor's principal value of largest size. A coupling is the size of eQVzz/h, for the isotope's tabulated quadrupole moment Q (Stone, IAEA, INDC(NDS)-0833, 2021, and for Bi arXiv:2503.19488). A site's number counts its element's sites in the structure's order. The gradients are calculated with harder PAW data than usual, which can change the gradients at elements other than Bi by about a tenth.", "Spin–orbit coupling is left out, which can move the gradients at and beside Bi. In our tests it moved some heavy elements' by next to nothing, and Bi's in Bi₂Se₃ by over half."], "caution": "Some of these results are doubtful; see the notes after them.", "structure": {"cell": {"a": 8.648, "c": 6.189}, "sites": [["Zr", "4d", "1/3", "2/3", 0], ["Zr", "6g", 0.2424, 0, 0.25], ["Bi", "6g", 0.5992, 0, 0.25], ["P", "2b", 0, 0, 0]], "relaxed_in": "r²SCAN", "starting_structure": "a guess, made by putting other elements into another crystal's structure, and relaxing or resizing it with learned potentials"}, "values": {"sites": {"Zr1": {"Vzz_1e21_V_per_m2": -3.07, "asymmetry": 0.0, "isotope": "91Zr", "quadrupole_coupling_size_MHz": 13.1, "highest_NQR_line_MHz": 3.92}, "Zr2": {"Vzz_1e21_V_per_m2": -4.16, "asymmetry": 0.93, "isotope": "91Zr", "quadrupole_coupling_size_MHz": 17.7, "highest_NQR_line_MHz": 4.73}, "Bi": {"Vzz_1e21_V_per_m2": 32.7, "asymmetry": 0.56, "Vzz_axis": "along c", "isotope": "209Bi", "quadrupole_coupling_size_MHz": 334, "highest_NQR_line_MHz": 54.2}, "P": {"Vzz_1e21_V_per_m2": -0.78, "asymmetry": 0.0}}}, "ground_state": {"method": "r²SCAN", "program": "dft", "energy_above_hull_meV_per_atom": 27, "magnetic_order": "none"}, "notes_on_the_results": {"notes": ["By Löwdin's projections, Bi's p orbital along the axis of Vzz holds 1.15 electrons, and the two across it 1.23 each on average. These counts move charge from anions to cations, so they compare only between sites with like neighbours, and to about 0.03 electron. In our tests an imbalance of under 0.2 electron followed the gradient poorly.", "At Zr1, Zr2 and P, a coarser mesh of k-points may change the gradient by up to a quarter, or by 0.04 × 10²¹ V/m² where it is small.", "Where the asymmetry is near 1, Vzz's sign and axis say little."]}, "run_times": {"this_property": ["r²SCAN single point with electric field gradients, 2 runs (18 atoms, 800 eV cutoff): 28 s (288 k-points) and 30 s (704 k-points) on 16 vCPUs (AMD EPYC).", "r²SCAN single point (18 atoms, 288 k-points): 24 s on 16 vCPUs (Intel Xeon).", "Together these used 22 vCPU-minutes."]}}